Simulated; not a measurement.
{"formula": "CaPb2P2", "space_group": "P6_3/mmc", "property": "spin–orbit splittings at the band edges", "method": {"name": "r²SCAN with spin–orbit coupling", "program": "dft", "known_error": "In our tests on 11 semiconductors with no atom heavier than tellurium, r²SCAN's split-off energies were typically 5% under the measured ones (in Carrier and Wei, arXiv:cond-mat/0403409), while its gaps are usually too narrow, and its spin splittings have had only one test against measurement (Sakano et al., arXiv:1205.3005)."}, "notes": ["The bands, and so the gap, were made self-consistent with spin–orbit coupling, with no atom moved.", "The crystal has an inversion, which with time reversal keeps every level twofold, so no band's spins are split.", "Coordinates of k are in the reciprocal axes of the conventional cell.", "The remaining notes are on the crystal's structure and ground state.", "Without spin–orbit coupling, the gap in r²SCAN+rVV10 of a compound of Pb, Bi or Po can be far wider than the real one, as it is in PbTe and Bi₂Te₃."], "values": {"r²SCAN_gap_without_the_coupling_eV": 0.39, "r²SCAN_gap_with_the_coupling_eV": 0.38, "valence_top_at": "Γ", "conduction_bottom_at": "near k = (0.35, 0, 0)", "valence_spin_splitting_meV": 0, "valence_spin_splitting_coefficient_α_eV_Å": 0, "conduction_spin_splitting_meV": 0, "conduction_spin_splitting_coefficient_α_eV_Å": 0}, "structure": {"cell": {"a": 4.038, "c": 20.968}, "sites": [["Ca", "2a", 0, 0, 0], ["Pb", "4f", "1/3", "2/3", 0.1538], ["P", "4f", "1/3", "2/3", 0.5839]], "relaxed_in": "r²SCAN+rVV10", "starting_structure": "a calculated one, made by putting other elements into a structure from the Materials Project or the Crystallography Open Database and relaxing it with the learned potential PET-OMat"}, "ground_state": {"method": "r²SCAN+rVV10", "program": "dft", "energy_above_hull_meV_per_atom": 32, "magnetic_order": "none"}, "notes_on_the_results": {"notes": ["Without the coupling, neither edge is a threefold level that lies clear of the other bands, so no split-off energy is given.", "The remaining notes are on the crystal's structure and ground state.", "The crystal lies 32 meV per atom above another structure of this formula, one from Alexandria in space group R-3m."]}, "run_times": {"this_property": ["r²SCAN single point, 2 runs (10 atoms): 10 s (72 k-points) and 12 s (162 k-points) on 4 vCPUs.", "r²SCAN single point with band energies (10 atoms, 128 k-points, bands at 67 k-points): 11 s on 16 vCPUs (AMD EPYC).", "r²SCAN single point with band energies, 2 runs (10 atoms, 128 k-points): 12 s (bands at 10 k-points) and 15 s (bands at 22 k-points) on 4 vCPUs (AMD EPYC).", "r²SCAN+SOC single point with band energies (10 atoms, 98 k-points, with a search for the band edges over many further k-points): 11 s on 16 vCPUs (AMD EPYC).", "Together these used 9.1 vCPU-minutes."]}}